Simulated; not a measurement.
{"property": "XPS core-level shifts at a defect", "host": "germanium", "formula": "Ge", "space_group": "Fd-3m", "defect": "an interstitial F next to an interstitial O", "symbol": "F_i–O_i(-1)", "charge": -1, "series": ["Core-level shifts of O in germanium", "Core-level shifts of F in germanium", "Core-level shifts of the host's atoms around an interstitial guest next to an interstitial O in germanium"], "method": "Every value is calculated by DFT, and not measured, in the plane-wave PAW program VASP 6.6.1. The cell has 216 sites, on the measured lattice (at 298 K, doi:10.1107/S0021889875010965), with one mean-value k-point, a cutoff of 410 eV, a finer grid for the density than usual and the PAW files F, Ge_GW and O. The Ge that gets a hole has Ge_d_GW instead, whose d shell is in the valence, both with the hole and without, but not in the relaxation or the table of atoms. The start is the lowest state of this charge in an earlier search of many sites, shapes and spins, in r²SCAN and HSE06. Its relaxation is in the meta-GGA r²SCAN, as a closed shell. That state's bonds, charges and core levels are used to choose at most three atoms, within 5.5 Å of the defect. On that structure, r²SCAN, the screened hybrid HSE06 and the GGA PBEsol give each one's binding energy as the difference of two total energies (ΔSCF), without and with a whole core hole. Its electron leaves the cell, the valence electrons relax, and the atoms and the other core electrons are held. The hole has no spin, and there is no spin–orbit coupling. Such an energy holds a constant of the PAW file, so only its shift is given, from a reference in the same supercell. Our own code aligns each cell with the perfect one by its far atoms' core levels, and takes out the potential of a charged defect's images, as Kumagai and Oba's point charges (Phys. Rev. B 89, 195205) in the crystal's calculated static permittivity. Bader charges are from critic2, with the smooth valence density summed in the whole density's basins, so they can differ from all-electron ones. The warm-ups start from neutral atoms' density, which in a charged cell draws a harmless warning from VASP's mixer (BRMIX).", "definitions": "A positive shift is to a higher binding energy. It's that between two peaks of one sample, with one Fermi level, in the limit of few defects. A defect that moves the Fermi level also moves all the peaks together, which isn't counted. A charged defect's own potential is counted, with no screening by free carriers or by a nearby defect of the other sign. The initial-state part is from the Kohn–Sham core level in the ground state, and the screening part is the rest, which is negative where the electrons screen the hole better than at the reference. The final state is the one that an SCF with a closed shell reached, and there are no satellites, widths or intensities. Few atoms lie beside a dilute defect, so a shift doesn't show that its peak could be seen. A small v is a vacancy.", "lab_check": "This method missed its lab check, whose mark was a mean miss of 25%. On 36 shifts of a host's atom with one or two known bonds changed, r²SCAN's mean miss was 0.63 eV, or 56% of the measured shifts' mean size (59% in HSE06 and 52% in PBEsol). Of the 34 that were measured at 0.3 eV or more, it gave 33 the right sign and 1 almost no shift, but it gave the smaller shift of Si–H in silicon the wrong sign. All are lines of O, C, Si, Ge or As, so no metal's line was checked, and none was measured at a lone defect in a bulk crystal. They are of the same bond at a surface, at an interface or in a film, where its strain, screening and charge differ. Our shift was too large in 13 of the 14 where our defect was charged (mostly O–H), and too small in 15 of the 22 where it was neutral. On 6 shifts between two forms of a guest, mostly in heavily doped or implanted samples, r²SCAN's mean miss was 2.55 eV (89%), with every sign right. Most of that miss is from two shifts in SiO₂ between forms of opposite charge, which it made about 2.5 times too large.", "known_error": "In our tests in r²SCAN, a cell about twice as large moved 35 shifts at 16 charged defects by a mean 0.02 eV (1.5% of their mean size) and at most 0.08, and 12 shifts at 6 neutral ones by a mean 0.04 eV (6%) and at most 0.15, at a deep defect in silicon. A cutoff of 600 eV with harder PAW files for the light elements moved 20 shifts by a mean 0.01 eV (0.7%). Like atoms' core levels in the perfect cells differ by up to 0.04 eV, and mostly by under 0.01, so a shift of under 0.1 eV means little. Searching 61 defects again, with three times the random moves, found a lower state at 7 of their 183 stable charges (4%).", "notes": ["With one k-point, atoms that should be alike beside a deep defect in silicon can differ in their places and shifts, and the most shifted of them is the one given. This host's narrow gap probably gives it the same error."], "lines": [{"line": "O 1s", "atom": "O1", "which": "the defect's own O", "neighbours_in_r²SCAN": "2 Ge at 1.79 to 1.80 Å", "Bader_charge_in_r²SCAN_e": -1.2, "against": "the line of O_i(0) in the same crystal", "shift_eV": {"r²SCAN": -0.33, "HSE06": -0.34, "PBEsol": -0.29}, "agreement_between_methods": "The three methods agree on the sign. They span 0.05 eV, or 16% of their mean size.", "parts_in_r²SCAN_eV": {"initial_state": -0.34, "screening": 0.01}, "alignment_and_images_included_in_r²SCAN_eV": -0.14, "reference_sites_in_r²SCAN": [{"neighbours": "2 Ge at 1.79 Å", "Bader_charge_e": -1.22}]}, {"line": "F 1s", "atom": "F2", "which": "the defect's own F", "neighbours_in_r²SCAN": "4 Ge at 2.13 to 2.72 Å and 1 O at 2.63 Å", "Bader_charge_in_r²SCAN_e": -0.82, "against": "the line of F_i(-1) in the same crystal", "shift_eV": {"r²SCAN": 0.33, "HSE06": 0.35, "PBEsol": 0.28}, "agreement_between_methods": "The three methods agree on the sign. They span 0.07 eV, or 22% of their mean size.", "parts_in_r²SCAN_eV": {"initial_state": 0.2, "screening": 0.13}, "alignment_and_images_included_in_r²SCAN_eV": 0.01, "reference_sites_in_r²SCAN": [{"neighbours": "10 Ge at 2.37 to 2.86 Å", "Bader_charge_e": -0.85}]}, {"line": "Ge 2p", "atom": "Ge3", "which": "the Ge whose bonds the defect changes most, or one of several such, which is on or near a site of its own, 1.8 Å from the nearest part of the defect", "neighbours_in_r²SCAN": "1 O at 1.79 Å, 1 F at 2.13 Å and 3 Ge at 2.42 to 2.48 Å", "Bader_charge_in_r²SCAN_e": 0.84, "against": "the line of Ge in the perfect crystal", "shift_eV": {"r²SCAN": -0.07, "HSE06": -0.08, "PBEsol": -0.08}, "agreement_between_methods": "The three methods agree that it's within 0.1 eV of zero. They span 0.01 eV.", "parts_in_r²SCAN_eV": {"initial_state": -0.41, "screening": 0.34}, "alignment_and_images_included_in_r²SCAN_eV": -0.12, "reference_sites_in_r²SCAN": [{"neighbours": "4 Ge at 2.45 Å", "Bader_charge_e": 0.0}]}], "structure_in_r²SCAN": {"shape": "One O lies between the sites, with 2 Ge at 1.79 to 1.80 Å. One F lies between the sites, with 4 Ge at 2.13 to 2.72 Å and 1 O at 2.63 Å. Those two atoms are 2.63 Å apart. Of the host's other atoms, these have drawn apart: Ge–Ge from 2.45 to 3.25 Å.", "largest_force_eV_per_Å": 0.03, "triplet_above_the_closed_shell_at_this_structure_and_k_point_eV": 0.72, "references": {"F_i(-1)": "One F lies between the sites, with 10 Ge at 2.37 to 2.86 Å.", "O_i(0)": "One O lies between the sites, with 2 Ge at 1.79 Å. Of the host's other atoms, these have drawn apart: Ge–Ge from 2.45 to 3.36 Å."}, "primitive_cell_Å": ["0.0000 2.8289 -2.8289", "-2.8285 -2.8288 0.0000", "0.0000 2.8289 2.8289"], "supercell_matrix": [[3, 6, 3], [3, 0, 3], [3, 0, -3]], "nearest_image_Å": 17}, "run_times": ["r²SCAN relaxation in VASP, with core levels and a triplet's single point, 2 runs (217 to 218 atoms): 2,016 to 2,688 s each on 16 vCPUs (AMD EPYC).", "r²SCAN relaxation of the perfect cell in VASP, with core levels (216 atoms): 403 s on 16 vCPUs (AMD EPYC).", "r²SCAN relaxation in VASP, with no result: 1,777 s on 16 vCPUs (Intel Xeon).", "r²SCAN relaxation in VASP, with core levels and a triplet's single point (217 atoms): 1,812 s on 32 vCPUs (AMD EPYC).", "r²SCAN single point in VASP, and its Bader charges in critic2, 4 runs (216 to 218 atoms): 897 to 1,195 s each on 16 vCPUs (AMD EPYC).", "r²SCAN single points without a core hole and with each, in VASP, from a semilocal warm-up, 5 runs (216 to 218 atoms): 807 to 4,835 s each on 16 vCPUs (AMD EPYC, Intel Xeon).", "HSE06 single point without a core hole, in VASP, from a semilocal warm-up, 6 runs (216 to 218 atoms): 1,335 to 3,955 s each on 16 vCPUs (AMD EPYC, Intel Xeon).", "HSE06 single point with a core hole, in VASP, from a semilocal warm-up, 6 runs (216 to 218 atoms): 1,688 to 2,731 s each on 16 vCPUs (AMD EPYC).", "PBEsol single points without a core hole and with each, in VASP, from a semilocal warm-up, 5 runs (216 to 218 atoms): 379 to 1,119 s each on 16 vCPUs (AMD EPYC).", "PBEsol single point without a core hole, in VASP, from a semilocal warm-up (216 atoms): 180 s on 16 vCPUs (AMD EPYC)."]}